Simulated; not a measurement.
{"formula": "CaYbSbI", "space_group": "R3m", "property": "optical response and colour of a metal", "method": {"name": "r²SCAN+rVV10", "program": "dft", "known_error": "In our tests on 21 metals, its reflectance near 633 nm missed the measured one by 4 percentage points in the median, but by 19 to 28 in copper, TiN and AuAl₂, and in an earlier test by 38 in VN."}, "notes": ["The spectrum is that of independent particles, without local fields or spin–orbit coupling. The free electrons' damping isn't calculated, but taken as 0.1 eV. The transitions between bands are smeared by 0.1 eV, and their lifetimes, which would smooth peaks and dips, are left out.", "A reflectance is a flat surface's at normal incidence, and the colour is that of its mirror reflection in daylight. They and ε are means over polarisations. The film is free-standing and has that mean ε, and the sunlight is AM1.5G. The sphere is far smaller than the wavelength, and a value for a range is a mean over photon energy.", "Correlation, which makes the electrons of a narrow f band heavier, is left out, so the real plasma energies are probably lower. r²SCAN+rVV10 misplaces the f levels of Yb, so the transitions from or to them are unreliable.", "The lowest plasmon is taken as the first energy at which ε₁ rises through zero with an ε₂ under 2, or under 5 if that zero is sharp. The strongest peak of energy loss can lie far higher. Over 8 eV ε₁ often grazes zero, so the plasmon can be many eV wide, and another zero could have counted. Its energy hasn't been tested against measurement.", "The remaining notes are on the crystal's structure and ground state.", "r²SCAN binds trivalent Yb too weakly, by about 0.6 eV for each Yb atom beyond its usual error, and divalent YbCl₂ by 0.4, in our tests against measurement."], "caution": "The crystal's structure or ground state is in some doubt; see the notes after the results.", "structure": {"cell": {"a": 4.553, "c": 22.079}, "sites": [["Ca", "3a", 0, 0, 0], ["Yb", "3a", 0, 0, 0.4751], ["Sb", "3a", 0, 0, 0.7384], ["I", "3a", 0, 0, 0.2357]], "relaxed_in": "r²SCAN+rVV10", "starting_structure": "a calculated one from the Open Quantum Materials Database"}, "values": {"unscreened_plasma_energy_of_free_electrons_eV": 0.41, "polarisation_of_plasmon_and_onset": "across c", "lowest_plasmon_eV": 13.82, "interband_onset_eV": null, "reflectance_percent": {"450 nm": 28, "550 nm": 28, "633 nm": 26, "650 nm": 25}, "permittivity_at_633_nm": {"ε1": 9.0, "ε2": 2.4}, "interband_ε2": {"0.5 eV": 5.5, "0.75 eV": 3.7, "1 eV": 3.4, "1.25 eV": 2.1, "1.5 eV": 2.0, "2 eV": 2.7, "3 eV": 5.1, "5 eV": 6.4}, "colour_CIELAB": {"L*": 60, "a*": -2, "b*": 0, "C*": 2}, "sunlight_absorbed_by_an_opaque_piece_percent": 75, "daylight_through_a_10_nm_film_percent": 60, "width_of_hyperbolic_range_eV": 0.0, "absorption_of_a_small_sphere_in_water_um2_per_um3": {"400 to 700 nm": 7.5, "700 to 1350 nm": 2.7}, "mean_interband_ε2_from_800_to_2500_nm": 3.1}, "ground_state": {"method": "r²SCAN+rVV10", "program": "dft", "energy_above_hull_meV_per_atom": 52, "magnetic_order": "none"}, "notes_on_the_results": {"notes": ["The plasmon is given for light polarised across c, where the crystal conducts best. With the transitions between bands, the lowest plasmon lies at 13.82 eV, where that polarisation's ε₁ rises through zero and ε₂, with the free electrons' part, is 0.61.", "Up to 8 eV, the mean ε₂ of the transitions between bands has a local peak of 8.8 at 3.8 eV. For light polarised across c, the ε₂ of the transitions between bands is already over 1 at 0.3 eV, the lowest energy that is looked at, so no onset is given. A clear window, in which it stays under 1 just above the plasmon, is looked for only where the plasmon lies under 5 eV.", "At 633 nm, depending on the polarisation, it reflects 27% across c and 23% along c, a contrast of 4 points.", "The absorption of a small sphere of it in water has no strong, clear peak between 0.5 and 5 eV, but rises to 44 μm² per μm³ by 5 eV. The sphere's plasmon needs ε₁ near −3.5 and a small ε₂.", "From 6.63 eV to 8 eV, the highest that is looked at, ε₁ is negative for one polarisation and positive for another, and that is the widest of several such stretches. But to count as hyperbolic it has to be larger in size than ε₂ in both, and no such range is 0.05 eV wide. Within that stretch it comes nearest at 7.00 eV, where ε is −1.2 + 5.3i across c and 2.7 + 4.1i along c.", "The remaining notes are on the crystal's structure and ground state.", "r²SCAN puts ytterbium's filled 4f states too high, which often closes a gap. In that functional the crystal's electrons nearly fill whole bands, so the real one may well be a semiconductor.", "Spin–orbit coupling takes the ground state's density of states at the Fermi level from 0.30 to 5.90 per eV per atom. So large a change may come from a sharp peak, and is then unreliable."]}, "run_times": {"this_property": ["r²SCAN+rVV10 single point with independent-particle optics (4 atoms, 500 k-points, 80 bands, k·p interpolation between the k-points): 1.9 min on 4 vCPUs (Intel Xeon)."]}}